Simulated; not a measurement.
{"formula": "Cu2SiS3", "space_group": "Cmc2_1", "property": "core-level binding energy in X-ray photoemission", "of": {"line": "Cu 2p3/2"}, "method": {"name": "HSE06 without the valence electrons' spin–orbit coupling, with a core electron taken out of one atom in a supercell of 48 atoms, and the valence electrons relaxed (ΔSCF)", "program": "dft", "known_error": "In our tests without moments, this calculation in HSE06 put 15 measured lines of elements past Ti too low by 0.4 to 2.8 eV, so only differences between one element's crystals should be set against measurements."}, "notes": ["The hole leaves the supercell charged. The DFT code adds 0.27 eV for its periodic images, with the electrons' permittivity of 7.5 to 8.3 that it gives in r²SCAN.", "Counted from the valence band's top, an energy tells as much of that top as of the atom's charge, and a spectrum that is counted from the Fermi level would lie higher.", "The energies are the calculation's own, with no measured line to set their scale. In the supercell, the DFT code's search for a lower state of the electrons was off. Satellites, vibrations and surfaces are left out.", "The remaining notes are on the crystal's structure and ground state.", "r²SCAN puts Cu's and Ag's filled d levels too high, so such a compound's gap is typically 0.6 to 1.1 eV too narrow, and can close."], "values": {"binding_energy_from_the_valence_band_top_eV": 929.66, "counted_from": "the valence band's top"}, "structure": {"cell": {"a": 10.912, "b": 6.351, "c": 6.043}, "sites": [["Cu", "8b", 0.1614, 0.1638, 0], ["Si", "4a", 0, 0.3309, 0.471], ["S", "4a", 0, 0.3448, 0.8429], ["S", "8b", 0.1616, 0.177, 0.375]], "relaxed_in": "r²SCAN", "starting_structure": "a calculated one from the Materials Project"}, "ground_state": {"method": "r²SCAN", "program": "dft", "energy_above_hull_meV_per_atom": 8, "magnetic_order": "none"}, "notes_on_the_results": {"notes": ["The same calculation in plain r²SCAN gives 935.68 eV. Part of that difference is the core's own, and alike in all of the element's crystals.", "The energies include +0.14 eV, by which a finer search of the k-points moves their zero in the ground state's own functional."]}, "run_times": {"this_property": ["HSE06 single point (12 atoms, 32 k-points): 19 s on 16 vCPUs (AMD EPYC).", "r²SCAN DFPT permittivity and Born charges with their ground state (12 atoms, 96 k-points, further k-points of its own for the field's response): 28 s on 16 vCPUs (AMD EPYC).", "pydefect, image-charge correction: 2 s on 4 vCPUs (AMD EPYC).", "HSE06 ΔSCF core-level binding energy from a ground state and a spin-polarised core-hole run (48 atoms, 8 k-points): 20 min on 32 vCPUs (AMD EPYC).", "r²SCAN single point (12 atoms, 32 k-points): 10 s on 4 vCPUs (AMD EPYC).", "r²SCAN ΔSCF core-level binding energy from a ground state and a spin-polarised core-hole run (48 atoms, 8 k-points): 69 s on 16 vCPUs (AMD EPYC).", "Together these used 11 vCPU-hours."]}}